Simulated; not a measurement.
{"material": "amorphous SiO₂/largely crystalline HfO₂ with an oxide layer of 75% La and 25% Tc", "family": "dipole layers between amorphous silica and largely crystalline hafnia", "design": {"dopant": "La", "codopant": "Tc", "share": 25}, "added_cations_1e14_per_cm2": {"La": 5.44, "Tc": 1.81}, "method": "Learned potentials made this structure. NEP89 quenched the two films, and PET-MAD relaxed them, and then, with every mass set to 25 u, melted the middle of the stack at 5000 K, held it at 3200 K for 4.5 ps, cooled it to 1400 K in 9 ps and then to 100 K, and relaxed it. r²SCAN at 500 eV (PAW, Γ point, dipole correction) then relaxed it for up to 12 steps, towards 0.12 eV/Å. Atoms tagged 0 stayed where the potentials put them, and those tagged 2 moved as one body. The undoped stacks' and crystalline oxides' values were calculated beforehand in the DFT code, with the same PAW files. A threshold shift is the vacuum step of a blank, which is the same stack with a layer of HfO₂, less this stack's. In trials with Tc alone, no chain of bonds joined the silica to the hafnia in 8 of 11 cells. The shift of such a cell is that of two separate faces with the oxide between them, and not of a bonded gate stack.", "check_against_measurements": "This method missed its check: for six elements, differences between mean shifts were 0.32 V off, where 0.25 was allowed and predicting no change gives 0.44. That supports a large change's direction, and not its size. The other quantities are unchecked. No measured shift was compared for Tc.", "limits": "There is no silicon channel, gate metal or fixed charge, and the layer was put at the interface by hand. The potentials have no explicit long-range electrostatics. PET-MAD's energies favour large dipoles more than r²SCAN's do, so it probably exaggerates differences between layers. The slab's free faces can set its gap. The melt's height is fixed by an assumed volume for each oxide, which the added thickness mostly repeats.", "note": "This is one small glass. Its step scatters from glass to glass by 0.6 to 1.2 V, depending on the layer, so only the mean of many is a prediction. A state's shares are as the DFT code divides it among the atoms, and another division would give other shares.", "zero_of_the_shifts": "The blank only adds HfO₂ to HfO₂, which should shift nothing, yet its vacuum step lies 0.26 ± 0.05 V from that of the stack with no layer, for an unknown cause. So the zero of these shifts is unsure by about that much, and those from the blank were mostly more negative than the measured ones.", "threshold_shift_of_all_cells_V": {"mean": -0.511, "standard_error": 0.071, "cells": 113, "mean_from_the_stack_with_no_layer": -0.247}, "r2SCAN": {"vacuum_step_hafnia_less_silica_eV": -0.761, "slab_gap_eV": 1.632, "highest_filled_state_shares": {"Si": 0.0, "O": 0.96, "Hf": 0.04, "La": 0.0, "Tc": 0.0}, "lowest_empty_state_shares": {"Si": 0.0, "O": 0.48, "Hf": 0.01, "La": 0.01, "Tc": 0.49}, "threshold_shift_V": -1.261, "largest_force_left_eV_per_angstrom": 1.231, "dopants": {"La": {"effective_coordination_number": 5.47, "oxygen_bond_angstrom": 2.413, "share_of_its_oxygens_on_Si": 0.48, "share_of_its_oxygens_on_Hf": 0.48}, "Tc": {"effective_coordination_number": 4.15, "oxygen_bond_angstrom": 1.747, "share_of_its_oxygens_on_Si": 0.11, "share_of_its_oxygens_on_Hf": 0.11}}, "Si_O_Si_bridges": 40, "oxygens_on_one_Si": 16, "O_O_bonds": 0}, "structure_from_the_learned_potentials": {"cell_angstrom": [10.5, 10.5, 30.0], "elements": "Si O Si O Si O Si Si O O O Si O Si O O O Si O O O O Si O Si O O O O Si O O O O O O Si Si Si Si Si O O O O O Si O O O O O O O O O Si O O O Si Si O O O Si O Si O O Si Si O O Hf Hf O O Hf O Hf O O O O Hf Hf O Hf O Hf O O Hf O O O O O Hf O Hf O O O O Hf O O O O Hf O O Hf O O Hf Hf O O Hf O Hf Hf O Hf O O O Hf O O O Hf O O O O O O Hf Hf O La O O Tc La Tc O O O O O O La O O La O O O O La O O La", "tags": "010100001111110111111101100110010010111010000111100000100001010011010010121221122121122112221112211121211111221211112211122212121221221222121222111111111111111111111111", "positions_angstrom": [[3.743, 9.258, 7.143], [5.433, 3.195, 10.663], [0.996, 9.025, 6.302], [1.298, 9.354, 10.522], [5.669, 6.847, 7.309], [3.729, 0.395, 7.357], [1.188, 6.043, 5.982], [9.689, 3.949, 5.751], [6.046, 10.29, 16.501], [7.686, 8.949, 15.199], [7.174, 3.593, 12.378], [8.678, 1.559, 9.211], [1.774, 6.958, 9.886], [1.385, 3.576, 10.613], [6.398, 7.084, 8.734], [1.183, 6.762, 15.244], [5.183, 1.826, 14.416], [8.348, 3.559, 13.494], [0.254, 4.39, 9.695], [9.189, 0.814, 10.553], [9.242, 2.251, 13.026], [2.676, 2.878, 9.949], [3.985, 4.706, 6.104], [9.151, 4.989, 13.356], [1.051, 9.311, 12.182], [5.349, 4.508, 5.178], [6.988, 3.467, 7.012], [8.188, 2.986, 9.914], [2.379, 9.329, 13.049], [10.188, 5.199, 8.416], [9.614, 4.097, 7.378], [2.598, 1.367, 19.339], [8.946, 6.193, 8.701], [3.477, 3.138, 6.342], [3.838, 5.09, 9.806], [4.702, 2.614, 8.424], [2.524, 1.74, 17.715], [1.57, 5.444, 16.156], [4.178, 3.48, 9.691], [4.295, 1.884, 7.039], [6.974, 3.675, 10.791], [2.595, 9.152, 5.994], [4.532, 5.652, 7.354], [8.241, 4.316, 5.046], [0.747, 9.041, 7.912], [7.096, 5.205, 10.327], [2.879, 6.018, 10.766], [1.843, 4.884, 11.488], [5.119, 9.5, 13.977], [8.18, 1.117, 6.007], [0.695, 7.567, 5.635], [9.844, 1.242, 8.017], [0.072, 10.287, 5.813], [0.232, 5.026, 5.165], [0.128, 0.096, 12.552], [2.716, 5.594, 5.579], [6.854, 4.629, 5.86], [5.634, 1.477, 6.227], [7.288, 1.22, 8.418], [0.895, 1.546, 17.563], [9.772, 1.103, 6.365], [9.975, 1.387, 11.882], [5.046, 8.304, 6.807], [3.22, 8.6, 8.536], [8.229, 7.464, 10.801], [7.612, 6.573, 9.647], [6.85, 6.189, 6.37], [1.725, 8.509, 9.207], [0.929, 5.877, 7.593], [10.278, 2.436, 5.567], [3.372, 9.565, 17.392], [7.044, 1.832, 6.922], [4.247, 0.819, 11.974], [3.14, 3.05, 22.942], [8.12, 10.106, 20.784], [1.892, 6.542, 24.528], [5.995, 4.796, 24.952], [8.746, 5.561, 16.358], [3.328, 10.255, 20.682], [0.745, 4.792, 24.955], [1.892, 3.044, 24.528], [4.492, 1.274, 21.312], [8.39, 3.043, 22.942], [1.887, 9.078, 17.606], [8.257, 1.3, 16.883], [9.804, 8.292, 23.424], [7.142, 3.044, 24.529], [7.18, 1.632, 20.666], [5.549, 3.032, 20.751], [0.748, 8.292, 24.948], [4.554, 8.296, 23.424], [5.669, 10.046, 23.139], [4.23, 6.658, 19.026], [8.636, 3.106, 20.648], [4.16, 9.558, 18.868], [0.747, 1.294, 24.951], [8.389, 6.547, 22.942], [5.885, 4.802, 17.08], [8.268, 3.691, 18.535], [8.201, 6.604, 20.895], [3.188, 4.797, 24.9], [0.582, 5.042, 19.588], [0.418, 6.54, 23.139], [1.395, 9.972, 20.485], [4.181, 8.317, 21.137], [9.297, 6.284, 19.195], [8.068, 9.942, 17.377], [6.761, 6.483, 19.485], [0.42, 3.044, 23.138], [3.138, 10.043, 22.94], [3.415, 0.631, 16.912], [9.805, 4.792, 23.425], [2.592, 4.683, 19.571], [3.177, 5.622, 16.345], [0.501, 1.074, 19.603], [9.399, 8.341, 21.149], [8.439, 1.298, 24.9], [1.891, 10.042, 24.525], [5.676, 8.17, 19.509], [6.903, 8.375, 21.132], [9.421, 10.346, 19.078], [9.805, 1.295, 23.424], [5.996, 1.294, 24.954], [7.14, 6.545, 24.527], [4.034, 4.778, 17.981], [3.189, 8.294, 24.899], [3.277, 6.272, 20.756], [3.188, 1.296, 24.893], [7.116, 4.359, 20.942], [8.436, 4.795, 24.897], [4.554, 4.795, 23.425], [9.674, 4.895, 21.293], [8.44, 8.295, 24.9], [8.388, 10.046, 22.943], [7.592, 5.454, 17.911], [5.668, 3.045, 23.14], [3.139, 6.545, 22.942], [5.997, 8.297, 24.951], [6.898, 0.622, 12.559], [0.416, 10.043, 23.138], [5.141, 3.157, 18.884], [4.556, 1.294, 23.423], [7.142, 10.044, 24.529], [5.668, 6.546, 23.137], [3.186, 7.556, 14.101], [0.211, 7.969, 12.654], [4.501, 4.76, 21.357], [5.349, 0.58, 13.213], [0.295, 8.237, 18.907], [6.01, 8.567, 15.743], [9.66, 1.222, 21.257], [4.082, 8.608, 16.295], [0.057, 3.063, 19.661], [1.357, 6.713, 20.46], [6.546, 7.829, 17.332], [6.958, 9.769, 19.08], [9.45, 7.223, 15.064], [9.429, 8.539, 17.01], [0.611, 2.426, 11.354], [6.148, 2.35, 16.588], [3.099, 3.136, 17.232], [0.981, 4.136, 15.453], [7.838, 3.243, 14.984], [3.573, 6.799, 11.933], [9.77, 3.173, 16.527], [5.628, 7.171, 14.804], [0.814, 5.51, 17.642], [9.936, 6.203, 11.585]]}, "structure_after_r2SCAN": {"cell_angstrom": [10.5, 10.5, 30.0], "elements": "Si O Si O Si O Si Si O O O Si O Si O O O Si O O O O Si O Si O O O O Si O O O O O O Si Si Si Si Si O O O O O Si O O O O O O O O O Si O O O Si Si O O O Si O Si O O Si Si O O Hf Hf O O Hf O Hf O O O O Hf Hf O Hf O Hf O O Hf O O O O O Hf O Hf O O O O Hf O O O O Hf O O Hf O O Hf Hf O O Hf O Hf Hf O Hf O O O Hf O O O Hf O O O O O O Hf Hf O La O O Tc La Tc O O O O O O La O O La O O O O La O O La", "tags": "010100001111110111111101100110010010111010000111100000100001010011010010121221122121122112221112211121211111221211112211122212121221221222121222111111111111111111111111", "positions_angstrom": [[3.743, 9.258, 7.143], [5.484, 3.291, 10.649], [0.996, 9.025, 6.302], [1.423, 9.417, 10.51], [5.669, 6.847, 7.309], [3.729, 0.395, 7.357], [1.188, 6.043, 5.982], [9.689, 3.949, 5.751], [7.082, 10.404, 16.109], [8.235, 8.988, 14.203], [7.293, 3.676, 12.373], [8.685, 1.555, 9.212], [1.762, 6.986, 9.876], [1.421, 3.635, 10.63], [6.398, 7.084, 8.734], [1.911, 6.886, 15.147], [5.68, 1.996, 14.186], [8.571, 3.586, 13.363], [0.278, 4.422, 9.701], [9.29, 0.808, 10.515], [9.249, 2.127, 12.996], [2.706, 2.922, 9.964], [3.985, 4.706, 6.104], [9.546, 4.862, 13.095], [1.262, 9.368, 12.172], [5.349, 4.508, 5.178], [6.988, 3.467, 7.012], [8.214, 2.991, 9.9], [2.598, 9.397, 13.022], [10.188, 5.199, 8.416], [9.614, 4.097, 7.378], [3.498, 1.58, 19.116], [8.946, 6.193, 8.701], [3.477, 3.138, 6.342], [3.859, 5.127, 9.754], [4.702, 2.614, 8.424], [3.405, 1.968, 17.503], [2.381, 5.507, 15.926], [4.207, 3.515, 9.685], [4.295, 1.884, 7.039], [7.04, 3.725, 10.79], [2.595, 9.152, 5.994], [4.532, 5.652, 7.354], [8.241, 4.316, 5.046], [0.747, 9.041, 7.912], [7.187, 5.263, 10.366], [2.922, 6.063, 10.723], [1.909, 4.95, 11.471], [5.514, 9.712, 13.654], [8.18, 1.117, 6.007], [0.695, 7.567, 5.635], [9.844, 1.242, 8.017], [0.072, 10.287, 5.813], [0.232, 5.026, 5.165], [0.316, 0.137, 12.537], [2.716, 5.594, 5.579], [6.854, 4.629, 5.86], [5.634, 1.477, 6.227], [7.288, 1.22, 8.418], [1.762, 1.879, 17.395], [9.772, 1.103, 6.365], [10.074, 1.367, 11.842], [5.046, 8.304, 6.807], [3.22, 8.6, 8.536], [8.249, 7.587, 10.731], [7.629, 6.627, 9.644], [6.85, 6.189, 6.37], [1.739, 8.532, 9.199], [0.929, 5.877, 7.593], [10.278, 2.436, 5.567], [4.297, 9.746, 17.218], [7.044, 1.832, 6.922], [4.042, 1.099, 12.104], [4.014, 3.315, 22.754], [8.975, 10.4, 20.634], [2.765, 6.807, 24.34], [6.868, 5.062, 24.764], [9.577, 5.676, 16.172], [4.191, 10.521, 20.506], [1.618, 5.058, 24.766], [2.766, 3.31, 24.34], [5.365, 1.526, 21.118], [9.263, 3.309, 22.754], [2.831, 9.186, 17.418], [8.979, 1.651, 16.792], [10.677, 8.557, 23.236], [8.015, 3.31, 24.341], [8.067, 1.888, 20.498], [6.426, 3.289, 20.561], [1.621, 8.558, 24.76], [5.428, 8.562, 23.236], [6.542, 10.311, 22.95], [5.182, 6.878, 18.902], [9.563, 3.357, 20.508], [5.068, 9.797, 18.699], [1.62, 1.56, 24.763], [9.262, 6.813, 22.754], [6.788, 5.023, 17.044], [9.507, 3.926, 18.433], [9.124, 6.897, 20.69], [4.061, 5.063, 24.712], [1.421, 5.234, 19.356], [1.291, 6.806, 22.95], [2.262, 10.233, 20.29], [5.018, 8.57, 20.982], [10.24, 6.575, 18.965], [8.9, 10.309, 17.27], [7.779, 6.933, 19.147], [1.293, 3.31, 22.95], [4.012, 10.309, 22.752], [4.268, 0.809, 16.707], [10.678, 5.058, 23.237], [3.468, 4.94, 19.354], [3.964, 5.806, 16.197], [1.391, 1.357, 19.432], [10.275, 8.612, 20.933], [9.312, 1.563, 24.712], [2.764, 10.308, 24.337], [6.516, 8.428, 19.485], [7.754, 8.629, 21.054], [10.267, 10.643, 18.904], [10.678, 1.56, 23.236], [6.87, 1.56, 24.766], [8.014, 6.811, 24.339], [4.908, 5.028, 17.811], [4.062, 8.56, 24.711], [4.117, 6.504, 20.574], [4.062, 1.562, 24.705], [8.009, 4.645, 20.566], [9.309, 5.061, 24.709], [5.428, 5.061, 23.237], [10.514, 5.203, 21.097], [9.313, 8.56, 24.712], [9.262, 10.311, 22.755], [8.546, 5.571, 17.811], [6.541, 3.31, 22.952], [4.012, 6.81, 22.754], [6.87, 8.563, 24.763], [6.716, 0.919, 11.812], [1.289, 10.309, 22.95], [5.972, 3.342, 18.72], [5.43, 1.56, 23.234], [8.016, 10.31, 24.341], [6.541, 6.812, 22.949], [3.803, 7.768, 13.955], [0.418, 8.028, 12.627], [5.38, 5.014, 21.161], [5.458, 0.831, 12.927], [1.139, 8.54, 18.735], [6.941, 8.673, 15.332], [10.51, 1.421, 21.086], [5.076, 8.814, 16.145], [1.13, 3.282, 19.821], [2.218, 6.955, 20.17], [7.803, 7.931, 16.654], [7.798, 9.948, 18.912], [10.218, 7.516, 14.996], [10.276, 9.042, 16.664], [0.646, 2.493, 11.379], [6.703, 2.469, 16.356], [4.106, 3.3, 16.977], [1.878, 4.231, 15.101], [8.22, 3.466, 14.92], [3.686, 6.89, 11.81], [10.539, 3.391, 16.108], [6.186, 7.322, 14.524], [1.598, 5.39, 17.378], [10.006, 6.347, 11.465]]}, "run_times": ["melt and quench of 2 cells with the learned potential PET-MAD, 64 runs (168 atoms): 2,134 to 11,784 s each on 4 vCPUs (AMD EPYC, Intel Xeon).", "r²SCAN relaxation, 128 runs (168 atoms): 155 to 1,141 s each on 16 vCPUs (AMD EPYC, Intel Xeon).", "HSE06 single point, 4 runs (168 atoms): 984 to 2,833 s each on 16 vCPUs (AMD EPYC, Intel Xeon)."]}